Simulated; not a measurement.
{"formula": "Ti2AlN", "space_group": "P6_3/mmc", "property": "the elastic constants, and the bulk, shear and Young's moduli", "method": {"name": "small strains, starting from the crystal as relaxed in MS2", "program": "VASP 6.6.1", "run_in": "MS2", "as_run": ["VASP strained the relaxed crystal, in MS2."], "in_general": "The cell is strained slightly along each independent direction, its atoms are relaxed, and the elastic constants are read from the stresses, in the ground state's own method and magnetic order. The moduli are Hill's means for a dense polycrystal at 0 K. They say how a perfect crystal gives at first, and nothing of when it yields or breaks. Our DFT code, VASP or ABINIT gives the forces and stresses, and our own scripts fit the constants to them. Outside our DFT code they also relax the atoms, and they correct VASP's stress for its cutoff."}, "notes": ["VASP strained the relaxed crystal, in MS2."], "structure": {"cell": {"a": 2.976, "c": 13.573}, "sites": [["Ti", "4f", "1/3", "2/3", 0.5857], ["Al", "2c", "1/3", "2/3", 0.25], ["N", "2a", 0, 0, 0]], "relaxed_in": "MS2", "starting_structure": "a calculated one from the Materials Project"}, "values": {"bulk_modulus_in_GPa": 168, "shear_modulus_in_GPa": 130, "Young's_modulus_in_GPa": 310}, "notes_on_the_results": {"notes": ["Elastic constants in GPa (atoms relaxed under strains of about 2%, x along a and y in the plane of a and b): C₁₁ = 338, C₁₂ = 71.3, C₁₃ = 95.1, C₃₃ = 309, C₄₄ = 140.", "A polycrystal, by Hill's mean: bulk modulus 168 GPa, shear modulus 130 GPa, Young's modulus 310 GPa, Poisson's ratio 0.19."]}, "run_times": {"this_calculation": ["The learned potential PET-OMat, finite-difference Hessian to precondition DFT's relaxation, 4 runs (8 atoms): 13 to 14 s each on 4 vCPUs (AMD EPYC), summing to 53 s.", "VASP, MS2 relaxation in a fixed cell for the elastic constants, 2 runs (8 atoms, 2,645 k-points, 3 steps): 5.5 min each on 16 vCPUs (Intel Xeon).", "VASP, MS2 relaxation in a fixed cell for the elastic constants, 2 runs (8 atoms, 2,645 k-points, 4 steps): 20 to 22 min each on 32 vCPUs.", "Together these used 25 vCPU-hours."]}}